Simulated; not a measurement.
{"step": "IrCl(CO)3* → Ir(CO)3* + Cl*", "covered_by": "Zn*, 16 in the cell, or 15.5 a nm²", "face": "Ir(111)", "about": "Part of a network of reactions for the thermal atomic layer deposition of Ir on itself. The slab was cut from the crystal at rev-vdW-DF2's lattice (a = 3.859 Å), and is 11.1 Å thick, with its lowest 67% of atoms held. In rev-vdW-DF2's tests of this slab with Cl, CO and an adatom, a finer k-mesh than the energies' moved an energy of adsorption by up to 0.02 eV (1.0%), a wider cell (where the site was the same) by 0.05 eV (2.3%), and more held layers by 0.06 eV (2.9%), where the percentages are of those energies' mean size.", "method": "Plane-wave PAW DFT in our DFT code. rev-vdW-DF2 made the structures and vibrations, from starts that learned potentials proposed, and r²SCAN+rVV10, optB88-vdW and RPBE are single points on those structures. optB88-vdW is close kin to rev-vdW-DF2, so their agreement shows little. RPBE has no dispersion, so it binds large fragments too weakly, to the slab and to each other. A star marks what is adsorbed. Energies are electronic, with no zero-point energy unless they say so. PET-MAD ran with D3 dispersion. The slab is Ir96, with its lowest 64 atoms held, in a cell of 1.03 nm² by 35 Å, with a dipole correction. Its k-mesh is 2×2 shifted for structures and 3×3 shifted for energies, which are extrapolated from a Gaussian smearing of 0.2 eV. Each energy had a search for lower electronic states. rev-vdW-DF2's also tested for a magnet, and the other methods have spin only where it found one. In a bond or a structure the slab's atoms are marked (s) and the layer's (l), and z is from the slab's highest atom under the layer alone. Atoms count as bonded within 1.22 times the sum of their covalent radii plus 0.1 Å, and hollows of different stacking aren't told apart. Wavenumbers are with the slab held still, so by the reduced mass the stretch of a bond to one of its atoms is too low, by up to about half where that atom is much the lighter. The layer is held still too, so the stretch of a heavy atom's bond to one of its light atoms can be several times too low. The layer serves as the surface. Its atoms stay near their places in the lowest arrangement found in which all touch the slab, and none of the slab's moves by over about 1.8 Å. Each energy is taken against that layer alone. Whatever the equation names is added to the whole layer. Whether such a layer would form, or last at a process's temperature, isn't tested here. Each reactant and product is at its lowest found, in a cell of its own with the whole layer. But IrCl(CO)3* was sought by landing the free molecule, so a lower form may lie behind a barrier. A path may pass through such a form, and the values still count from the given one.", "the_layer_alone_in_rev-vdW-DF2": {"copies_by_their_bonds": {"Zn to 3 Ir": 16}, "contacts_of_bonding_length_between_copies": {"Zn–Zn": 48}}, "search": "The learned potential PET-MAD began 18 scans and 40 guesses with the bonds half made, and refined the lowest. DFT tried 3 of its lowest paths, and a lower one may exist. Moves between sites are taken to be faster than the step.", "known_errors": ["Against 15 barriers of small molecules on Ru, Rh, Ir and NiAl, derived from measurements (three are those of functionals that match molecular beams, one of them RPBE), the mean absolute error was 0.41 eV (46% of the mean size) in rev-vdW-DF2, 0.50 (55%) in r²SCAN+rVV10, 0.35 (39%) in optB88-vdW and 0.16 (18%) in RPBE. On average rev-vdW-DF2 put the 7 from the gas 0.56 eV (77%) too low, the 5 splittings on the surface 0.29 eV (31%) too low and the 3 recombinations 0.28 eV (22%) too high. In rev-vdW-DF2, 29 differences between them of over 0.2 eV (0.87 on average) were 58% off, and 86% had the right sign. So rev-vdW-DF2 missed our pass mark (0.2 eV and 25%, with differences under 50% off and 85% right in sign). RPBE met it. Trends between faces are barely tested. No measured case had a halogen, a precursor or a large ligand, or was on Mo or a silicide.", "In all 26 whole reactions that were checked against tabulated enthalpies (of metal halides, carbonyls and RuO₄), all four methods put the way from the gaseous precursor to the film too far uphill, by a mean 1.6 to 1.9 eV a molecule (47% to 57% of the mean size). Their spread doesn't show this error, and how it's shared among the steps is unknown.", "That check is of clean faces. Among spectators only two values were checked, water's binding among O on Ru and CO's barrier to burning among O on Rh (with 0.44 of a layer, against the measured 0.5), and the mean absolute error was 0.18 eV (20% of the mean size) in rev-vdW-DF2, 0.33 (37%) in r²SCAN+rVV10, 0.18 (21%) in optB88-vdW and 0.27 (30%) in RPBE. These are too few for a pass.", "A lower arrangement may exist. A fragment that is no step's reactant has seldom had such a start.", "Of 161 random states and tops on covered faces, a search twice as long from another seed found one lower by over 0.1 eV for 29 (18%), by 1.12 eV at most, and only a higher one for 25. It found one for 1 of the 2 that had none.", "In 14 random cases with no spin in the narrower cells, VASP's r²SCAN+rVV10 gave the saddles' heights over their two ends within 0.008 eV of this program's on average (1.0% of their mean size), and 0.04 eV at worst."], "outcome": "The top is a saddle that was converged on DFT's forces, with a negative curvature along its mode. DFT relaxations from its two sides gave the structures before and after it. Those could stop at 0.05 eV/Å, so either may be a shelf and no true minimum. It's the highest point of a path of several stages, not all of which DFT followed. The reactants are still whole on both sides of this saddle, so it only changes how they're bound. ", "top_above_the_reactants_eV": {"covered": {"rev-vdW-DF2": 0.18, "r²SCAN+rVV10": 0.19, "optB88-vdW": 0.18, "RPBE": 0.15, "range": "0.04 eV, 23% of their mean size (0.01 eV without RPBE)"}, "clean": {"rev-vdW-DF2": 0.13, "r²SCAN+rVV10": 0.19, "optB88-vdW": 0.15, "RPBE": 0.11}}, "top_above_the_free_molecule_eV": {"covered": {"rev-vdW-DF2": -1.21, "r²SCAN+rVV10": -1.63, "optB88-vdW": -1.26, "RPBE": 0.1, "range": "1.73 eV, 165% of their mean size (0.42 eV without RPBE)", "signs": "differ, but only by RPBE's"}, "clean": {"rev-vdW-DF2": -3.2, "r²SCAN+rVV10": -3.76, "optB88-vdW": -3.09, "RPBE": -1.44}}, "rise_of_the_top_from_the_clean_face_eV": {"rev-vdW-DF2": 1.99, "r²SCAN+rVV10": 2.13, "optB88-vdW": 1.83, "RPBE": 1.54, "range": "0.59 eV, 32% of their mean size (0.30 eV without RPBE)", "signs": "agree"}, "rates": {"about": "By transition-state theory, at kT/h over the highest in free energy of the top and the two sides, with no tunnelling, diffusion or count of equivalent paths. Where two fragments meet, a constant is per site, and is to be multiplied by both coverages. The adsorbate's atoms vibrate harmonically on a rigid slab, with imaginary modes and those under 50 cm⁻¹ raised to that, which understates the entropy of what is loosely bound. They leave out the layer's own vibrations and the entropy of its arrangements. The products apart have no energy here, so no rise to them is counted.", "°C": [200, 300, 400], "forward": {"rev-vdW-DF2_zero_point_change_to_the_top_eV": -0.01, "rev-vdW-DF2_prefactor_over_the_top_at_300_°C_per_s": "3.4e+12", "log10_rate_constant_per_s": {"rev-vdW-DF2": [10.7, 11.0, 11.3], "r²SCAN+rVV10": [10.6, 11.0, 11.2], "optB88-vdW": [10.7, 11.1, 11.3], "RPBE": [11.0, 11.3, 11.5], "range": [0.4, 0.3, 0.3], "range_without_RPBE": [0.1, 0.1, 0.1]}}, "from_the_gas": {"about": "Of an ideal gas that is trapped at every collision, and then either leaves or takes this step, on 15 sites a nm².", "collisions_per_site_and_s_at_10_Pa": [4600.0, 4200.0, 3800.0], "log10_chance_per_collision": {"rev-vdW-DF2": [0.0, 0.0, 0.0], "r²SCAN+rVV10": [0.0, 0.0, 0.0], "optB88-vdW": [0.0, 0.0, 0.0], "RPBE": [-6.3, -5.9, -5.6], "range": [6.3, 5.9, 5.6], "range_without_RPBE": [0.0, 0.0, 0.0]}}}, "in_rev-vdW-DF2": {"apart": {"IrCl(CO)3*": "Ir to 2 Zn; Cl to 1 Zn"}, "along_the_path": {"before": {"eV_against_the_top_on_the_structures_mesh": -0.12, "parting_Ir1–Cl8_Å": 2.47, "bonded": "Ir to 2 Zn; Cl to 1 Zn"}, "top": {"eV_against_the_top_on_the_structures_mesh": 0.0, "parting_Ir1–Cl8_Å": 2.51, "bonded": "Ir to 2 Zn; Cl to 1 Zn"}, "after": {"eV_against_the_top_on_the_structures_mesh": -0.18, "parting_Ir1–Cl8_Å": 2.48, "bonded": "Ir to 2 Zn; Cl to 1 Zn"}}, "at_the_top": {"bonds_to_the_slab_Å": {"Ir1–Zn(l)": [2.76, 2.8], "Cl8–Zn(l)": [2.59]}, "own_bonds_Å": {"Ir1–C2": 1.86, "C2–O3": 1.16, "Ir1–C4": 1.93, "C4–O5": 1.15, "Ir1–C6": 1.93, "C6–O7": 1.15, "Ir1–Cl8": 2.51}, "bader_charge_e": -0.58, "bader_charges_e": {"Ir1": 0.41, "C2": 0.95, "O3": -1.1, "C4": 0.94, "O5": -1.1, "C6": 0.94, "O7": -1.09, "Cl8": -0.53}, "work_function_eV": {"the_layer_alone": 4.69, "with_it": 4.75}, "wavenumbers_cm-1": "24i 26 31 47 53 65 74 86 99 107 129 216 347 357 367 410 431 467 508 514 531 1982 1983 2033", "structure_Å": "Ir1 0.00 0.00 4.61; C2 1.00 1.53 4.93; O3 1.58 2.46 5.31; C4 1.37 -1.17 5.32; O5 2.19 -1.83 5.78; C6 -1.58 0.79 5.39; O7 -2.51 1.25 5.90; Cl8 -1.36 -2.09 4.39; Zn(l) -0.42 1.43 2.24; Zn(l) 1.03 -0.90 2.21; Zn(l) -1.83 -0.87 2.15"}}, "notes": ["IrCl(CO)3* is bound differently on the clean face (Ir to 3 Ir; C to 1 Ir (×2); Cl to 1 Ir), so the two faces' values are of unlike states.", "IrCl(CO)3* is taken as it lands from the gas, with no full bond from its Ir to the slab. A form with one may be much lower, and may be the one in which it lands on another face."], "doubts": ["Some of these results are doubtful; see the notes after them."], "notes_on_the_results": {"doubts": ["On PET-MAD 79 of 112 starts of IrCl(CO)3* broke up, so it may split as it lands. Its state is only the lowest that stayed whole.", "On PET-MAD 22 of 64 starts of IrCl(CO)3* on the clean face broke up, so it may split as it lands. Its state is only the lowest that stayed whole."]}, "run_times": ["a search for a fragment's layers with the learned potential PET-MAD (118 atoms): 1,803 s on 16 vCPUs (AMD EPYC).", "anneals by molecular dynamics, and relaxations with a learned potential, and not DFT (112 atoms): 116 s on one shared H100.", "relaxations with a learned potential, and not DFT (112 atoms): 1 s on one shared H100.", "rev-vdW-DF2 relaxation of a slab in our DFT code, 2 runs (112 atoms): 71 to 82 s each on 16 vCPUs (AMD EPYC).", "rev-vdW-DF2 single point on a slab in our DFT code, with a search for lower electronic states, 4 runs (112 to 120 atoms): 210 to 3,698 s each on 16 vCPUs (AMD EPYC, Intel Xeon).", "a search for a fragment's poses with the learned potential PET-MAD (120 atoms): 1,700 s on 16 vCPUs (Intel Xeon).", "a search for a step's saddles with the learned potential PET-MAD (120 atoms): 2,341 s on 16 vCPUs (Intel Xeon).", "rev-vdW-DF2 search for a saddle and its ends in our DFT code, with the learned potential PET-MAD choosing the steps, 2 runs (120 atoms): 9,605 to 20,120 s each on 16 vCPUs (Intel Xeon).", "r²SCAN+rVV10 single point on a slab in our DFT code, with a search for lower electronic states, 2 runs (112 to 120 atoms): 299 to 553 s each on 16 vCPUs (AMD EPYC, Intel Xeon).", "optB88-vdW single point on a slab in our DFT code, with a search for lower electronic states, 2 runs (112 to 120 atoms): 106 to 239 s each on 16 vCPUs (AMD EPYC, Intel Xeon).", "RPBE single point on a slab in our DFT code, with a search for lower electronic states, 2 runs (112 to 120 atoms): 101 to 289 s each on 16 vCPUs (AMD EPYC, Intel Xeon).", "rev-vdW-DF2 relaxation of a held top in our DFT code, with the learned potential PET-MAD choosing the steps (120 atoms): 376 s on 16 vCPUs (Intel Xeon).", "rev-vdW-DF2 force constants of an adsorbate by finite differences in our DFT code, 2 runs (120 atoms): 1,073 to 1,418 s each on 16 vCPUs (AMD EPYC, Intel Xeon)."]}